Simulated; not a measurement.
{"formula": "Ba3Ag4Sn2", "space_group": "C2/m", "property": "orbital make-up of the electronic states", "method": {"name": "r²SCAN, with Löwdin's projections of the states", "program": "our DFT code", "known_error": "In our tests on 61 crystals, our DFT code and VASP agreed within 0.05 eV on a centre and 1 point on a share nine times in ten, but another choice of orbitals often changes a share by 10 to 60% of itself, and typically moves a centre by 0.1 eV, or by 0.3 for an early metal's d and 0.7 for a metal's p."}, "notes": ["Our DFT code projects the states on free atoms' orbitals, made orthogonal by Löwdin's method, and our own script averages over energy, so counts and shares are approximate.", "A shell's centre is the mean energy of the middle 80% of its filled states, over all its element's atoms, and its marks are the means around their 10% and 90% points. Its count includes its share of the bonds, so a formally empty shell has one too.", "Energies are from the Fermi level, and states are counted down to −12 eV, or −17 for Ba 5p, Sn 5s and Sn 5p. A shell may have gaps between its marks, so its centre is a mean and needn't be a level. Weight in a distant band can pull a mark far out, and the centre too.", "Densities of states are of both spins, and are converged to about 5%, except beside narrow peaks and in dips. Those at the Fermi level are averaged over about 0.1 eV, so beside a steep edge they take in its tail.", "The rest of the states lies in shells that aren't named, such as most elements' outer s, or in no orbital, as between the atoms. Most metals' empty p shells aren't projected on, so their neighbours' counts and shares take in part of that weight.", "The empty d shell of Ba is projected on for the shares, and not for the counts.", "The d shell of Ba is wide enough to take in part of the neighbours' states, so its weight at the Fermi level can be too high.", "These states are calculated without spin–orbit coupling, which would split Ba 5p and Sn 5p."], "values": {"filled_shells": {"Ba 5p": {"electrons_per_atom": 6.0, "centre_eV": -13.82, "lower_mark_eV": -13.9, "upper_mark_eV": -13.7}, "Ag 4d": {"electrons_per_atom": 9.9, "centre_eV": -4.68, "lower_mark_eV": -5.3, "upper_mark_eV": -4.1}, "Sn 5s": {"electrons_per_atom": 1.7, "centre_eV": -6.9, "lower_mark_eV": -7.6, "upper_mark_eV": -2.7}, "Sn 5p": {"electrons_per_atom": 3.8, "centre_eV": -1.35, "lower_mark_eV": -4.4, "upper_mark_eV": -0.2}}, "states_at_the_fermi_level_per_eV_per_atom": 0.48, "mean_states_per_eV_per_atom_in_ranges_from_the_fermi_level": {"−1.5 to 0 eV": 0.56, "−0.3 to 0 eV": 0.8, "0 to 0.3 eV": 0.4, "0 to 1.5 eV": 0.56}, "shares_at_the_fermi_level_percent": {"Sn 5p": 47, "Ba 5d": 27, "Ag 4d": 4, "Sn 5s": 1, "the rest": 20}, "states_at_the_fermi_level_per_eV_per_atom_of_its_element": {"Ba 5d": 0.39, "Ag 4d": 0.044, "Sn 5s": 0.025, "Sn 5p": 1.02}}, "structure": {"cell": {"a": 12.588, "b": 4.886, "c": 9.57, "beta": 100.43}, "sites": [["Ba", "2a", 0, 0, 0], ["Ba", "4i", 0.3259, 0, 0.3315], ["Ag", "4i", 0.0532, 0, 0.3847], ["Ag", "4i", 0.2805, 0, 0.9429], ["Sn", "4i", 0.398, 0, 0.7177]], "relaxed_in": "r²SCAN", "starting_structure": "a calculated one from the Alexandria database"}, "ground_state": {"method": "r²SCAN", "program": "our DFT code", "energy_above_hull_meV_per_atom": 55, "magnetic_order": "none"}, "notes_on_the_results": {"notes": ["Within 1.5 eV of the Fermi level the density of states, per eV and atom and averaged over about 0.1 eV, is highest (1.02) at +1.40 eV. Within 1.5 eV of the Fermi level it is lowest (0.27) at −1.25 eV."]}, "run_times": {"this_property": ["Our DFT code, r²SCAN single point with density of states, 2 runs (9 atoms, 256 k-points, 1,575-point k-mesh for the density of states): 59 to 64 s each on 16 vCPUs (AMD EPYC).", "Of these, the runs added for the analysis of the shells (methods run: r²SCAN) used 16 vCPU-minutes.", "Of these, the runs added for the analysis of the Fermi level (methods run: r²SCAN) used 17 vCPU-minutes.", "A calculation may also rest on runs that weren't added for it."]}}